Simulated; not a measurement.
{"formula": "EuPt4Hg", "space_group": "F-43m", "property": "Bader charges", "method": {"name": "r²SCAN, with Bader's analysis of the density", "program": "our DFT code", "known_error": "In our tests on over 100 crystals, our DFT code's and VASP's mean charges of an element differed by 0.01 e in the median, and by about 0.3 e at most, in perchlorates, where our DFT code's match a calculation with all the electrons."}, "notes": ["A Bader charge is not an oxidation state: in a salt it's usually smaller, and in an alloy it also counts how the atoms share the space.", "Our own script averages the atoms' charges, and gives any maximum of the density on a bond between two like atoms of a non-metal or metalloid to those atoms.", "Electrons between the atoms, as in an electride, count as an atom's unless the density has a maximum there.", "The values leave out spin–orbit coupling.", "The remaining notes are on the crystal's structure and ground state.", "r²SCAN puts Eu's filled 4f levels too high, which narrows the gap of a compound of divalent Eu or closes it, and its volume can be 5% too small. It also binds trivalent Eu too weakly, by about 0.6 eV for each Eu atom beyond its usual error, in our test against measurement.", "r²SCAN can choose the wrong magnetic order in a metal."], "caution": "The crystal's structure or ground state is in some doubt; see the notes after the results.", "structure": {"cell": {"a": 7.632}, "sites": [["Eu", "4a", 0, 0, 0], ["Pt", "16e", 0.6245, 0.6245, 0.6245], ["Hg", "4c", 0.25, 0.25, 0.25]], "relaxed_in": "r²SCAN", "starting_structure": "a calculated one from the Open Quantum Materials Database"}, "values": {"mean_charges_e": {"Eu": 1.52, "Pt": -0.41, "Hg": 0.13}, "mean_basin_volumes_Å3": {"Eu": 16.5, "Pt": 18.6, "Hg": 20.3}}, "ground_state": {"method": "r²SCAN", "program": "our DFT code", "energy_above_hull_meV_per_atom": 0, "magnetic_order": "antiferromagnetic"}, "notes_on_the_results": {"notes": ["The remaining notes are on the crystal's structure and ground state.", "Spin–orbit coupling takes the ground state's density of states at the Fermi level from 0.87 to 1.05 per eV per atom. So large a change may come from a sharp peak, and is then unreliable."]}, "run_times": {"this_property": ["Our DFT code, r²SCAN single point with Bader charges (12 atoms, 512 k-points, spin-polarised): 2.6 min on 16 vCPUs (Intel Xeon)."]}}